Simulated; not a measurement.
{"material": "Zr₂Si on AlN(000-1)", "family": "contacts to nitride semiconductors", "design": {"semiconductor": "AlN", "face": "(000-1)", "contact": "Zr2Si"}, "name": "Zr₂Si on AlN(000-1)", "semiconductor": "AlN", "semiconductor_face": "(000-1)", "contact": "Zr2Si", "contact_structure": "relaxed from COD 2310931", "contact_space_group": "I4/mcm", "spin": "none, so any magnetic order is left out", "terminating_element": null, "segregated_element": null, "method": "Periodic cells of alternating semiconductor and contact, each with two interfaces and its own orientation of the contact, which takes the strain. The learned potential PET-MAD chose each cell's endings and arrangement. Our DFT code then relaxed all but the semiconductor's middle in r²SCAN (PAW, 480 eV). A barrier joins r²SCAN's Fermi level to the bulk's HSE06 band edges through the electrostatic potential in that middle, with spin–orbit coupling in the valence edge. It is the named face's, and the interface energy is the mean of that face's and the opposite one's. The interface energy is against the bulk semiconductor and the strained contact, whose strain energy is the learned potential's, at the chemical potentials given, which are in the middle of any range that is left free, and against the pure element for any added atoms. That with no reservoir has each cell at the potentials that favour it least, of those that the two crystals allow. A relaxation has settled once its forces are under 0.12 eV/Å and the next step promises under 0.03 eV, or once they are under 0.35 eV/Å and two steps have gained under 0.03 eV.", "check_against_measurements": {"summary": "This method failed its comparison with measurements on such contacts. Against published electron barriers of 13 contacts on GaN and AlN, it was 1.16 eV off (root mean square), though studies of n-type and p-type layers differ by more than that among themselves. Within one study, the difference between two contacts was 1.00 eV off, which is worse than the 0.42 eV of predicting none. AlGaN₂, BN, most compounds and interface energies are unchecked. That comparison came before the search was made to favour stoichiometric faces, and a rerun of most of its cases was still worse than predicting none. The calculated gaps of GaN and AlN are 3.15 and 5.61 eV, against a measured 3.43 (Liu et al., MRS Proceedings) and 6.02 (Physical Review B 82, 075208, 2010). So these values are this method's, and aren't known to be a real contact's.", "properties": {}}, "notes": ["with one cell, the barrier is that of the arrangement found, and another search could give a different one", "on this polar face the barrier is rough, as the potential's slope in the semiconductor's middle is followed in a straight line to the face", "every interface is clean and at 0 K; the search lets the outer 3 to 4 Å of each crystal mix, which for a reactive metal can take up most or all of the contact, as that may be only 11 Å thick", "the search is short and can miss the lowest arrangement, and the barriers have no image lowering or band bending", "the k-mesh is shifted to leave out the zone's centre, so states at a band's very edge aren't sampled; a negative barrier means that the Fermi level lies in the band, and its size is rough", "VASP supplied the band edges' small steps from the k-mesh to the true extrema, and the spin–orbit shift", "in choosing the cells, any more or less N than a stoichiometric face has was priced at whichever end of the semiconductor's range of chemical potentials favours it least", "the search could add or remove outer atoms, so the element that meets the contact needn't be the one that usually ends this face"], "electron_barrier_eV": 2.14, "hole_barrier_eV": 3.47, "hse06_band_gap_eV": 5.61, "interface_energy_J_per_m2": 1.9, "interface_energy_with_no_reservoir_J_per_m2": 2.3, "values_are": "means over the cells", "cells_without_a_result": 0, "barrier_standard_error_eV": 0.27, "barrier_standard_error_is": "from the 0.27 eV by which such a contact's cells usually scatter", "chemical_potentials_against_the_elements_eV": {"Al": -1.63, "N": -1.63, "Zr": -0.63, "Si": -1.25}, "cells": [{"contact_face": "(110)", "contact_strains_percent": [1.6, -0.6], "area_angstrom2": 25.1, "formula": "Al27N27Si6Zr14", "electron_barrier_eV": 2.14, "hole_barrier_eV": 3.47, "interface_energy_J_per_m2": 1.9, "rough_electron_barrier_at_the_opposite_face_eV": 2.5, "k_mesh": [6, 6, 1], "largest_force_eV_per_angstrom": 0.104, "relaxation_settled": true, "thickest_mixed_layer_angstrom": 0.0, "contact_atoms": 20, "contact_atoms_over_3.6_angstrom_from_the_semiconductors": 14, "structure_from_the_learned_potential": {"lattice_angstrom": [[4.659, 2.69, 0.0], [-4.659, 2.69, 0.0], [0.798, -0.467, 38.316]], "species": ["Zr", "Si", "Si", "Zr", "Zr", "Zr", "Al", "Al", "Al", "N", "N", "N", "Al", "Al", "Al", "N", "N", "N", "Al", "Al", "Al", "N", "N", "N", "Al", "Al", "Al", "N", "N", "N", "Al", "Al", "Al", "N", "N", "N", "Al", "Al", "Al", "N", "N", "N", "Al", "Al", "Al", "N", "N", "N", "Al", "Al", "Al", "N", "N", "N", "Al", "Al", "Al", "N", "N", "N", "Zr", "Zr", "Zr", "Si", "Si", "Zr", "Zr", "Zr", "Zr", "Si", "Si", "Zr", "Zr", "Zr"], "cartesian_positions_angstrom": [[-0.793, 2.252, -15.498], [3.867, 2.252, -14.693], [1.537, 3.598, -14.693], [1.537, 0.907, -13.512], [-0.043, 3.551, -12.443], [-1.54, 0.957, -12.443], [1.558, 2.604, -10.243], [-4.582, 2.73, -10.241], [-1.623, 2.733, -10.204], [3.108, 3.583, -9.736], [0.006, 3.588, -9.736], [1.548, 0.9, -9.53], [0.003, 3.588, -7.764], [3.106, 3.584, -7.764], [1.55, 0.898, -7.665], [-1.535, 2.68, -7.184], [-0.018, 5.369, -7.178], [1.554, 2.71, -7.177], [-1.543, 2.684, -5.261], [-0.008, -0.005, -5.258], [1.554, 2.7, -5.258], [1.554, 0.896, -4.707], [-1.553, 0.896, -4.685], [-0.0, 3.586, -4.685], [1.553, 0.897, -2.781], [-1.553, 0.897, -2.781], [0.0, 3.586, -2.781], [-1.553, 2.69, -2.193], [0.0, 0.0, -2.193], [1.553, 2.69, -2.193], [-1.553, 2.69, -0.294], [0.0, 0.0, -0.294], [1.553, 2.69, -0.294], [1.553, 0.897, 0.294], [-1.553, 0.897, 0.294], [0.0, 3.586, 0.294], [1.553, 0.897, 2.193], [-1.553, 0.897, 2.193], [0.0, 3.586, 2.193], [-1.553, 2.69, 2.781], [0.0, 0.0, 2.781], [1.553, 2.69, 2.781], [-1.551, 2.69, 4.667], [0.001, 0.001, 4.666], [1.553, 2.689, 4.666], [1.555, 0.895, 5.288], [-1.555, 0.895, 5.286], [0.0, 3.588, 5.286], [0.001, 3.593, 7.161], [3.101, 3.583, 7.161], [-3.102, 3.584, 7.163], [-1.541, 2.683, 7.789], [1.543, 2.685, 7.793], [-0.001, 0.012, 7.793], [-1.504, 2.662, 9.649], [1.506, 2.665, 9.658], [-0.002, 0.054, 9.66], [-3.056, 3.558, 10.33], [0.0, 3.645, 10.343], [3.055, 3.556, 10.344], [-3.084, 1.801, 12.037], [-1.557, 4.453, 12.039], [0.02, 1.777, 13.308], [0.014, 4.469, 14.266], [2.344, 3.128, 14.268], [-2.316, 3.128, 15.07], [-0.727, 0.505, 16.605], [0.75, 3.064, 16.605], [-2.321, 3.13, 18.088], [2.339, 3.13, 18.95], [0.009, 4.474, 18.951], [0.009, 1.784, 19.822], [-3.061, 1.848, 21.299], [-1.58, 4.413, 21.299]]}, "structure_relaxed_in_r2scan": {"lattice_angstrom": [[4.659, 2.69, 0.0], [-4.659, 2.69, 0.0], [0.814, -0.472, 38.245]], "species": ["Zr", "Si", "Si", "Zr", "Zr", "Zr", "Al", "Al", "Al", "N", "N", "N", "Al", "Al", "Al", "N", "N", "N", "Al", "Al", "Al", "N", "N", "N", "Al", "Al", "Al", "N", "N", "N", "Al", "Al", "Al", "N", "N", "N", "Al", "Al", "Al", "N", "N", "N", "Al", "Al", "Al", "N", "N", "N", "Al", "Al", "Al", "N", "N", "N", "Al", "Al", "Al", "N", "N", "N", "Zr", "Zr", "Zr", "Si", "Si", "Zr", "Zr", "Zr", "Zr", "Si", "Si", "Zr", "Zr", "Zr"], "cartesian_positions_angstrom": [[-0.802, 2.258, -15.468], [3.868, 2.254, -14.669], [1.537, 3.593, -14.669], [1.538, 0.909, -13.443], [-0.047, 3.543, -12.418], [-1.525, 0.957, -12.419], [1.558, 2.594, -10.296], [-4.573, 2.734, -10.288], [-1.646, 2.744, -10.24], [3.107, 3.588, -9.734], [0.0, 3.585, -9.735], [1.542, 0.904, -9.525], [0.003, 3.586, -7.802], [3.106, 3.584, -7.802], [1.549, 0.899, -7.687], [-1.535, 2.679, -7.175], [-0.019, 5.368, -7.17], [1.554, 2.712, -7.169], [-1.543, 2.684, -5.275], [-0.01, -0.006, -5.272], [1.553, 2.702, -5.272], [1.553, 0.896, -4.693], [-1.553, 0.897, -4.673], [-0.0, 3.586, -4.673], [1.553, 0.897, -2.781], [-1.553, 0.897, -2.781], [0.0, 3.586, -2.781], [-1.553, 2.69, -2.193], [0.0, 0.0, -2.193], [1.553, 2.69, -2.193], [-1.553, 2.69, -0.294], [0.0, 0.0, -0.294], [1.553, 2.69, -0.294], [1.553, 0.897, 0.294], [-1.553, 0.897, 0.294], [0.0, 3.586, 0.294], [1.553, 0.897, 2.193], [-1.553, 0.897, 2.193], [0.0, 3.586, 2.193], [-1.553, 2.69, 2.781], [0.0, 0.0, 2.781], [1.553, 2.69, 2.781], [-1.552, 2.69, 4.681], [-0.001, 0.001, 4.68], [1.552, 2.69, 4.68], [1.554, 0.896, 5.27], [-1.555, 0.895, 5.272], [-0.0, 3.589, 5.272], [0.0, 3.594, 7.173], [3.1, 3.582, 7.173], [-3.103, 3.584, 7.17], [-1.545, 2.685, 7.756], [1.541, 2.683, 7.761], [0.0, 0.014, 7.762], [-1.501, 2.66, 9.649], [1.504, 2.663, 9.661], [-0.001, 0.053, 9.662], [-3.049, 3.553, 10.29], [-0.001, 3.651, 10.274], [3.05, 3.554, 10.275], [-3.055, 1.8, 12.043], [-1.55, 4.44, 12.043], [0.029, 1.769, 13.394], [0.023, 4.466, 14.266], [2.348, 3.122, 14.27], [-2.315, 3.125, 15.078], [-0.708, 0.511, 16.597], [0.755, 3.042, 16.598], [-2.311, 3.124, 18.078], [2.349, 3.123, 18.928], [0.018, 4.469, 18.928], [0.02, 1.779, 19.813], [-3.049, 1.846, 21.254], [-1.574, 4.4, 21.256]]}}], "notes_on_the_results": {"notes": ["the search could add or remove atoms at the chemical potentials given, as if from a reservoir, and the interface energy includes what that gained; had the two crystals been their only source, with pure elements left over, the same cells would give 2.30 J/m², or less if those elements reacted in turn"]}, "run_times": ["structure search with the learned potential PET-MAD, 3 runs (74 to 143 atoms): 350 to 700 s each on 16 vCPUs (AMD EPYC).", "r²SCAN relaxation in our DFT code (74 atoms): 125 s on 16 vCPUs (AMD EPYC).", "r²SCAN single point in our DFT code (74 atoms): 136 s on 16 vCPUs (AMD EPYC)."]}